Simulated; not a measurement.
{"formula": "AcScIrO6", "space_group": "P312", "property": "Bader charges", "method": {"name": "r²SCAN, with Bader's analysis of the density", "program": "our DFT code", "known_error": "In our tests on over 100 crystals, our DFT code's and VASP's mean charges of an element differed by 0.01 e in the median, and by about 0.3 e at most, in perchlorates, where our DFT code's match a calculation with all the electrons."}, "notes": ["A Bader charge is not an oxidation state: in a salt it's usually smaller, and in an alloy it also counts how the atoms share the space.", "Our own script averages the atoms' charges, and gives any maximum of the density on a bond between two like atoms of a non-metal or metalloid to those atoms.", "The values leave out spin–orbit coupling.", "The remaining notes are on the crystal's structure and ground state.", "With spin–orbit coupling a gap in r²SCAN is usually too narrow, so it needn't be nearer the real one than the gap without.", "The magnetic orders were compared without spin–orbit coupling, which is strong on Ir, and can change which is lowest.", "r²SCAN can choose the wrong magnetic order, or give one to a crystal that really has none."], "caution": "The crystal's structure or ground state is in some doubt; see the notes after the results.", "structure": {"cell": {"a": 5.318, "c": 5.347}, "sites": [["Sc", "1a", 0, 0, 0], ["Ac", "1d", "1/3", "2/3", 0.5], ["Ir", "1e", "2/3", "1/3", 0], ["O", "6l", 0.3565, 0.0488, 0.794]], "relaxed_in": "r²SCAN", "starting_structure": "a calculated one from the Alexandria database"}, "values": {"mean_charges_e": {"Sc": 2.1, "Ac": 2.41, "Ir": 2.3, "O": -1.14}, "mean_basin_volumes_Å3": {"Sc": 8.3, "Ac": 22.8, "Ir": 10.6, "O": 14.9}}, "ground_state": {"method": "r²SCAN", "program": "our DFT code", "energy_above_hull_meV_per_atom": 9, "magnetic_order": "antiferromagnetic"}, "notes_on_the_results": {"notes": ["The remaining notes are on the crystal's structure and ground state.", "Without a U, the gap in r²SCAN of a compound with moments on an open d shell can be several times too narrow."]}, "run_times": {"this_property": ["Our DFT code, r²SCAN single point with Bader charges (18 atoms, 192 k-points, spin-polarised): 59 s on 16 vCPUs (AMD EPYC)."]}}